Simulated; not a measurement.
{"formula": "Rb4Au6S5", "space_group": "P-62c", "property": "refractive index and optical absorption", "method": {"name": "r²SCAN+rVV10 by independent particles, moved to HSE06's gap, without excitons, local fields, phonons or spin–orbit coupling", "program": "dft", "known_error": "In our tests on 54 crystals with direct gaps over 1.2 eV, it missed the refractive index measured below the gap by 3% on average, while Abbe numbers were about a quarter too high, and absorption near the edge was often only half the measured."}, "notes": ["If p, d or f levels of Au form a band edge, spin–orbit coupling mixes them, which can brighten a weak or forbidden transition, though not one that parity forbids.", "The onsets share the error of HSE06's gap. In our tests on 150 semiconductors to which it gave 1 to 4 eV, HSE06 missed the measured gap by 0.3 eV on average, and was up to about 1 eV too narrow in ionic ones.", "The remaining notes are on the crystal's structure and ground state.", "The gap in r²SCAN+rVV10 is typically 20 to 30% too narrow, by our tests.", "With spin–orbit coupling a gap in r²SCAN+rVV10 is usually too narrow, so it needn't be nearer the real one than the gap without."], "caution": "Some of these results are doubtful; see the notes after them.", "structure": {"cell": {"a": 9.891, "c": 9.851}, "sites": [["Rb", "2a", 0, 0, 0], ["Rb", "6h", 0.0676, 0.4199, 0.25], ["Au", "12i", 0.1659, 0.7148, 0.5874], ["S", "4f", "1/3", "2/3", 0.0435], ["S", "6h", 0.2615, 0.2301, 0.25]], "relaxed_in": "r²SCAN+rVV10", "starting_structure": "a measured one from the Crystallography Open Database"}, "values": {"refractive_index_at_long_wavelengths": 2.28, "electronic_permittivity": 5.18, "refractive_index_at_589_nm": 2.42, "refractive_index_at_589_nm_by_polarisation": {"across c": 2.37, "along c": 2.52}, "birefringence_at_long_wavelengths": 0.111, "birefringence_at_589_nm": 0.157, "abbe_number": null, "onset_of_direct_absorption_at_1_per_μm_eV": 3.02, "onset_above_band_gap_eV": 0.58, "onset_of_direct_absorption_at_10_per_μm_eV": 3.54, "direct_absorption_at_589_nm_per_μm": 0, "efficiency_of_an_ideal_solar_cell_0.5_μm_thick_by_direct_absorption_percent": 5.6}, "ground_state": {"method": "r²SCAN+rVV10", "program": "dft", "energy_above_hull_meV_per_atom": 0, "magnetic_order": "none"}, "notes_on_the_results": {"notes": ["Every transition is moved up by 0.61 eV, which makes the least direct gap 2.44 eV, as in HSE06. That is also its band gap.", "The transition across r²SCAN+rVV10's least direct gap, at Γ, is weak: its Kane energy 2|p|²/m is 0.14 eV, as a mean over polarisations (0.20 across c and 0.00 along c). That is summed over the 2 transitions within about 0.03 eV of the lowest. The first transition at that point whose mean Kane energy is 1 eV or more lies 0.60 eV higher.", "Direct absorption that is under 1 per μm, but can still matter in a thick piece, begins at the least direct gap of 2.44 eV.", "The polarisations' onsets lie close together: their spread, from where one reaches 1 per μm to where all do, is 0.06 eV.", "Up to 9 eV, the mean ε₂, smoothed by 0.1 eV, has peaks of 5.6 at 4.7 eV, 5.9 at 5.3 eV, 7.8 at 6.1 eV and 4.1 at 8.5 eV.", "The mean index rises by 0.1346 from 656 to 486 nm, for an Abbe number of 10.5, which doesn't count, since the crystal absorbs at or near those wavelengths.", "Sunlight (AM1.5G) offers 7.0 mA/cm² above the band gap of 2.44 eV, of which a film 500 nm thick on a mirror, with no reflection at its front, absorbs 2.9. With only the radiative loss of a perfect absorber with that gap, a film's efficiency would be 5.6%.", "Spin–orbit coupling, which is left out, narrows the least direct gap by 0.12 eV, and may move the onsets by as much.", "The remaining notes are on the crystal's structure and ground state.", "Learned potentials relaxed some other structures of this formula and put them higher, and DFT didn't calculate them, so one may still be lower.", "The ground state's band edges weren't searched for again with spin–orbit coupling, so its gap with that may be too wide."]}, "run_times": {"this_property": ["HSE06 single point with band energies (30 atoms, 3×3×3 k-mesh, bands at 4 k-points): 1.7 min on 32 vCPUs (AMD EPYC).", "r²SCAN+rVV10 single point with independent-particle optics (30 atoms, 3×3×3 k-mesh, 328 bands, k·p interpolation between the k-points): 3.8 min on 4 vCPUs (AMD EPYC).", "r²SCAN+rVV10 single point with independent-particle optics (30 atoms, 3×3×3 k-mesh, 1 k-point for the optics, 54 empty bands): 44 s on 16 vCPUs (AMD EPYC).", "Together these used 80 vCPU-minutes."]}}